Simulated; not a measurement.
{"formula": "Ti3Ni7", "space_group": "P-1", "property": "relaxed structure and formation energy", "method": {"name": "r²SCAN", "program": "dft", "known_error": "On alloys and other crystals with few anions or none in our tests, it missed measured formation enthalpies by 0.05 eV per atom and volumes by 1.5% on average. Its competing phases and elements may have used any of our builds. Put on one zero, their energies agreed within 0.13 meV per atom in nine of ten, but about one magnetic run in fifty ended in another state."}, "notes": ["A learned potential took the relaxation's first steps, and DFT finished it. No distortion of lower symmetry was looked for, except any that an order of spins or orbitals brings, so the crystal may be unstable against one.", "The hull is built from a list of measured and predicted phases of these elements, in the same method. Most of those were relaxed by a learned potential and then loosely by DFT, which in a few left the potential's cell as it was.", "In our tests the cohesive energies of 22 transition metals missed by 0.4 eV per atom on average, and a compound carries its elements' errors in proportion.", "The states at the Fermi level are averaged over about 0.1 eV.", "A label such as Ti1 counts that element's sites, in the structure's order.", "The formation energy is relative to ω-Ti (lower in r²SCAN than its usual form) and ferromagnetic fcc Ni.", "Our list of phases has no other structure of this formula, so none was compared."], "values": {"formation_energy_eV_per_atom": -0.411, "energy_above_hull_meV_per_atom": 42, "cohesive_energy_eV_per_atom": 5.07, "band_gap_eV": 0.0, "states_at_fermi_level_per_eV_per_atom": 0.71, "unenhanced_sommerfeld_coefficient_mJ_per_K2_per_mol_of_atoms": 1.67, "density_g_per_cm3": 7.74, "volume_Å3_per_atom": 11.9, "magnetic_order": "none", "dimensions_of_bonding": 3, "is_polar": false, "nearest_neighbours_Å": {"Ni–Ni": 2.36, "Ti–Ni": 2.45}, "neighbours": {"Ti1": "12 Ni at 2.49 to 2.99 Å and 3 Ti (1 at 3.23, 1 at 3.26 and 1 at 3.30 Å)", "Ti2": "10 Ni at 2.49 to 2.69 Å and 4 Ti (1 at 2.95, 2 at 3.26 and 1 at 3.36 Å) [2 more Ni at 3.18 to 3.24 Å]", "Ti3": "11 Ni at 2.45 to 2.66 Å and 4 Ti at 3.23 to 3.36 Å", "Ni1": "6 Ni (2 at 2.38, 2 at 2.42 and 2 at 2.46 Å) and 6 Ti (2 at 2.64, 2 at 2.68 and 2 at 2.70 Å) [icosahedron]", "Ni2": "6 Ni (2 at 2.43, 2 at 2.45 and 2 at 2.49 Å) and 6 Ti (2 at 2.61, 2 at 2.64 and 2 at 2.66 Å) [distorted icosahedron]", "Ni3": "8 Ni at 2.36 to 2.80 Å and 4 Ti (2 at 2.49, 1 at 2.54 and 1 at 2.99 Å)", "Ni4": "8 Ni at 2.37 to 2.80 Å and 4 Ti at 2.47 to 2.61 Å", "Ni5 and Ni8": "7 Ni at 2.36 to 2.69 Å and 5 Ti at 2.52 to 2.69 Å", "Ni6": "7 Ni at 2.37 to 2.84 Å and 4 Ti at 2.46 to 2.54 Å", "Ni7": "7 Ni at 2.42 to 2.84 Å and 5 Ti at 2.45 to 2.58 Å [distorted anticuboctahedron]"}, "lowest_mixture_of_other_formulas": [{"formula": "TiNi3", "space_group": "P6_3/mmc", "share_of_atoms": 0.8, "formation_energy_eV_per_atom": -0.465, "structure_is_from": "the Materials Project"}, {"formula": "TiNi", "space_group": "Cmcm", "share_of_atoms": 0.2, "formation_energy_eV_per_atom": -0.4, "structure_is_from": "the Materials Project"}], "energy_above_that_mixture_meV_per_atom": 42}, "structure": {"cell": {"a": 6.218, "b": 6.313, "c": 7.374, "alpha": 103.89, "beta": 104.61, "gamma": 113.17}, "sites": [["Ti", "2i", 0.0024, 0.2276, 0.3621], ["Ti", "2i", 0.3508, 0.4776, 0.1284], ["Ti", "2i", 0.3984, 0.0464, 0.2772], ["Ni", "1a", 0, 0, 0], ["Ni", "1h", 0.5, 0.5, 0.5], ["Ni", "2i", 0.0599, 0.203, 0.77], ["Ni", "2i", 0.1179, 0.6743, 0.9617], ["Ni", "2i", 0.2248, 0.6756, 0.3919], ["Ni", "2i", 0.2663, 0.5666, 0.7069], ["Ni", "2i", 0.3112, 0.128, 0.5859], ["Ni", "2i", 0.3942, 0.113, 0.9397]], "relaxed_in": "r²SCAN", "before_relaxation": {"source": "a guess, made by putting other elements into another crystal's structure, and relaxing or resizing it with learned potentials", "space_group": "P-1", "cell": {"a": 6.236, "b": 6.33, "c": 7.363, "alpha": 103.8, "beta": 104.8, "gamma": 113.44}, "sites": [["Ti", "2i", 0.002, 0.2241, 0.3575], ["Ti", "2i", 0.3545, 0.4806, 0.1314], ["Ti", "2i", 0.4005, 0.0456, 0.2778], ["Ni", "1a", 0, 0, 0], ["Ni", "1h", 0.5, 0.5, 0.5], ["Ni", "2i", 0.0625, 0.2079, 0.7731], ["Ni", "2i", 0.1173, 0.6736, 0.9601], ["Ni", "2i", 0.223, 0.6753, 0.3915], ["Ni", "2i", 0.2622, 0.5635, 0.7028], ["Ni", "2i", 0.3079, 0.1263, 0.5849], ["Ni", "2i", 0.3984, 0.1181, 0.9421]]}}, "notes_on_the_results": {"notes": ["The relaxed crystal is itself among the listed phases, one built by analogy with a form of Hf₃Ni₇.", "No lower state came from starting with parallel or opposed spins."]}, "run_times": {"relaxation_and_ground_state": ["The learned potential PET-OMat, first guess at the structure, which DFT may not use (20 atoms): 13 s on 4 vCPUs (AMD EPYC).", "r²SCAN single point, 15 runs (20 atoms): from 14 s (150 k-points, light settings) to 2.0 min (150 k-points, spin-polarised, light settings) on 16 vCPUs, summing to 13 min.", "r²SCAN relaxation (20 atoms, 180 k-points, 6 steps): 1.7 min on 16 vCPUs (Intel Xeon).", "r²SCAN single point with band energies (20 atoms, 216 k-points, bands at 533 k-points): 2.9 min on 16 vCPUs (Intel Xeon).", "Together these used 4.6 vCPU-hours."]}}